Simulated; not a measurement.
{"formula": "RuIrZnGe", "space_group": "F-43m", "property": "optical response and colour of a metal", "method": {"name": "r²SCAN", "program": "dft", "known_error": "In our tests on 21 metals, its reflectance near 633 nm missed the measured one by 4 percentage points in the median, but by 19 to 28 in copper, TiN and AuAl₂, and in an earlier test by 38 in VN."}, "notes": ["The spectrum is that of independent particles, without local fields or spin–orbit coupling. The free electrons' damping isn't calculated, but taken as 0.1 eV. The transitions between bands are smeared by 0.1 eV, and their lifetimes, which would smooth peaks and dips, are left out.", "A reflectance is a flat surface's at normal incidence, and the colour is that of its mirror reflection in daylight. They and ε are means over polarisations. The film is free-standing and has that mean ε, and the sunlight is AM1.5G. The sphere is far smaller than the wavelength, and a value for a range is a mean over photon energy. The dip is the lowest clear local minimum from 390 to 750 nm, and its place is only rough.", "The lowest plasmon is taken as the first energy at which ε₁ rises through zero with an ε₂ under 2, or under 5 if that zero is sharp. The strongest peak of energy loss can lie far higher. Over 8 eV ε₁ often grazes zero, so the plasmon can be many eV wide, and another zero could have counted. Its energy hasn't been tested against measurement."], "values": {"unscreened_plasma_energy_of_free_electrons_eV": 6.55, "lowest_plasmon_eV": 19.88, "interband_onset_eV": null, "reflectance_percent": {"450 nm": 47, "550 nm": 45, "633 nm": 40, "650 nm": 39}, "permittivity_at_633_nm": {"ε1": 6.9, "ε2": 13}, "dip_in_reflectance": {"wavelength_nm": 740, "reflectance_percent": 33}, "interband_ε2": {"0.5 eV": 27, "0.75 eV": 13, "1 eV": 6.7, "1.25 eV": 5.0, "1.5 eV": 5.4, "2 eV": 13, "3 eV": 13, "5 eV": 7.6}, "colour_CIELAB": {"L*": 72, "a*": -2, "b*": -3, "C*": 3}, "sunlight_absorbed_by_an_opaque_piece_percent": 43, "daylight_through_a_10_nm_film_percent": 29, "absorption_of_a_small_sphere_in_water_um2_per_um3": {"400 to 700 nm": 14, "700 to 1350 nm": 11}, "mean_interband_ε2_from_800_to_2500_nm": 9.6}, "structure": {"cell": {"a": 5.996}, "sites": [["Ru", "4a", 0, 0, 0], ["Ir", "4b", 0.5, 0.5, 0.5], ["Zn", "4c", 0.25, 0.25, 0.25], ["Ge", "4d", 0.75, 0.75, 0.75]], "relaxed_in": "r²SCAN", "starting_structure": "a calculated one from the Alexandria database"}, "ground_state": {"method": "r²SCAN", "program": "dft", "energy_above_hull_meV_per_atom": 19, "magnetic_order": "none"}, "notes_on_the_results": {"notes": ["The mean ε₁ first rises through zero at 1.59 eV, but with an ε₂ of 7.1 that is too damped to count as a plasmon. The lowest zero that is sharp, or has little loss, is the plasmon at 19.88 eV.", "Up to 8 eV, the mean ε₂ of the transitions between bands has local peaks of 16 at 2.7 eV, 18 at 3.6 eV and 12 at 7.1 eV. It is already over 1 at 0.3 eV, the lowest energy that is looked at, so no onset is given. A clear window, in which it stays under 1 just above the plasmon, is looked for only where the plasmon lies under 5 eV.", "Between 0.5 and 5 eV, a small sphere of it in water absorbs with its most prominent peak at 1.49 eV, where its cross-section for each volume is 24 μm² per μm³ and ε is −3.5 + 6.6i. By 5 eV that cross-section has risen further, to 57. The sphere's plasmon needs ε₁ near −3.5 and a small ε₂."]}, "run_times": {"this_property": ["r²SCAN single point with independent-particle optics (4 atoms, 10×10×10 k-mesh, 58 bands, k·p interpolation between the k-points): 30 s on 4 vCPUs (AMD EPYC)."]}}